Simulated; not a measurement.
{"formula": "C10H6AgNO2", "space_group": "P-1", "property": "band gap", "method": {"name": "HSE06, without phonons or spin–orbit coupling, but for the values that name the coupling", "program": "dft", "known_error": "In our tests on 80 compounds of Cu or Ag, HSE06 missed the measured gap by 0.35 eV on average, and was usually too narrow."}, "notes": ["Coordinates of k are in the reciprocal axes of the conventional cell."], "caution": "The crystal's structure or ground state is in some doubt; see the notes after the results.", "values": {"band_gap_eV": 3.02, "gap_type": "direct", "valence_top_at": "zone-boundary point k = (0.5, 0, −0.5)", "conduction_bottom_at": "zone-boundary point k = (0.5, 0, −0.5)", "least_direct_gap_eV": 3.02, "band_gap_with_spin_orbit_eV": 3.0}, "structure": {"cell": {"a": 7.982, "b": 8.407, "c": 12.176, "alpha": 88.34, "beta": 100, "gamma": 95.98}, "sites": [["Ag", "2i", 0.1138, 0.068, 0.0966], ["Ag", "2i", 0.2891, 0.8937, 0.9668], ["C", "2i", 0.0476, 0.5616, 0.2022], ["C", "2i", 0.0296, 0.4481, 0.7051], ["C", "2i", 0.066, 0.4181, 0.1503], ["C", "2i", 0.0519, 0.7381, 0.7182], ["C", "2i", 0.0813, 0.5996, 0.6625], ["C", "2i", 0.1091, 0.7175, 0.153], ["C", "2i", 0.0974, 0.8913, 0.6758], ["C", "2i", 0.1583, 0.6195, 0.5663], ["C", "2i", 0.1688, 0.9058, 0.5807], ["C", "2i", 0.1998, 0.7695, 0.5254], ["C", "2i", 0.3263, 0.2399, 0.9132], ["C", "2i", 0.3557, 0.5394, 0.9071], ["C", "2i", 0.342, 0.2786, 0.4018], ["C", "2i", 0.3875, 0.3945, 0.862], ["C", "2i", 0.3682, 0.1414, 0.3458], ["C", "2i", 0.3935, 0.4282, 0.3643], ["C", "2i", 0.4727, 0.4027, 0.7731], ["C", "2i", 0.4502, 0.1544, 0.2549], ["C", "2i", 0.4921, 0.6933, 0.7836], ["C", "2i", 0.4756, 0.4462, 0.2702], ["O", "2i", 0.0949, 0.8439, 0.202], ["O", "2i", 0.1713, 0.7071, 0.0655], ["O", "2i", 0.224, 0.2491, 0.9798], ["O", "2i", 0.3824, 0.1142, 0.8859], ["N", "2i", 0.0193, 0.2747, 0.1875], ["N", "2i", 0.4061, 0.6826, 0.8716], ["H", "2i", 0.0493, 0.3399, 0.6647], ["H", "2i", 0.1215, 0.4225, 0.0752], ["H", "2i", 0.0732, -0.0047, 0.7192], ["H", "2i", 0.1811, 0.5135, 0.5247], ["H", "2i", 0.2022, 0.0236, 0.5476], ["H", "2i", 0.2556, 0.7835, 0.4502], ["H", "2i", 0.2864, 0.5351, 0.9763], ["H", "2i", 0.2779, 0.2659, 0.4737], ["H", "2i", 0.3217, 0.0241, 0.3736], ["H", "2i", 0.3726, 0.535, 0.4059], ["H", "2i", 0.4997, 0.2938, 0.7366], ["H", "2i", 0.476, 0.0495, 0.213]], "relaxed_in": "r²SCAN+rVV10", "starting_structure": "a measured one from the Crystallography Open Database"}, "ground_state": {"method": "r²SCAN+rVV10", "program": "dft", "energy_above_hull_meV_per_atom": 229, "band_gap_eV": 1.85, "magnetic_order": "none"}, "notes_on_the_results": {"notes": ["The gap with spin–orbit coupling is HSE06's, less the 0.02 eV that the coupling takes from the gap in r²SCAN on this structure.", "The remaining notes are on the crystal's structure and ground state.", "The crystal's relaxation moved far from the starting structure.", "Its volume ends 6% smaller than in the measured structure from which it began. The calculation leaves out thermal and zero-point expansion."]}, "run_times": {"this_property": ["HSE06 single point with band energies (80 atoms, 12 k-points, bands at 7 k-points): 52 s on 32 vCPUs (Intel Xeon).", "r²SCAN single point, 2 runs (80 atoms): 16 s (12 k-points) and 54 s (60 k-points) on 16 vCPUs (Intel Xeon).", "r²SCAN single point with band energies, 3 runs (80 atoms, 12 k-points): from 22 s (bands at 46 k-points) to 57 s (bands at 30 k-points) on 16 vCPUs, summing to 1.9 min.", "r²SCAN+SOC single point with band energies (80 atoms, 12 k-points, with a search for the band edges over many further k-points): 62 s on 16 vCPUs (Intel Xeon).", "Together these used 94 vCPU-minutes.", "Of these, the runs added for a study of the band edges with spin–orbit coupling (methods run: r²SCAN, r²SCAN+SOC) used 66 vCPU-minutes.", "A calculation may also rest on runs that weren't added for it."]}}